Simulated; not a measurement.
{"formula": "FeInTeO6", "space_group": "P4_2nm", "property": "infrared spectrum", "method": {"name": "r²SCAN+U (U = 2.5 eV on Fe), from the harmonic vibrations at Γ and the Born charges, with those charges from Berry phases, and with the electronic permittivity in HSE06", "program": "dft", "known_error": "In our tests of r²SCAN on 200 measured infrared and Raman lines of 41 crystals, half of the frequencies were within 1.6% and nine in ten within 7%, soft ones worst, but no intensity was compared with a measurement; none of those tests was on a magnet."}, "notes": ["In our tests HSE06's electronic permittivity was 5% below the measured one in MnO, and 7 to 25% below PBEsol+U's in four oxides.", "By symmetry, the optical modes are 3B1 + 9B2, seen in Raman spectra alone; 8A1 + 14E, seen in both Raman and infrared spectra; and 3A2, seen in neither.", "Only a few kinds of bond are examined in naming a mode's motion, so it may also stretch others.", "The magnetic order has less symmetry than the atoms, and the modes are averaged over its domains, so any splitting that it causes is left out.", "The lines are at their harmonic, transverse frequencies. Stability away from Γ wasn't calculated. Intensities are areas, averaged over directions and for a mole of the formula as it's written. A relative one has the largest as 100, and is null where symmetry forbids the line. Brackets give the direction of the field that is absorbed. Only the main shares of the kinetic energy are given.", "The values leave out spin–orbit coupling.", "The remaining notes are on the crystal's structure and ground state.", "In our tests on oxides, the gap in r²SCAN with a U missed measured ones by 0.5 eV on average, and was about as often too wide as too narrow.", "r²SCAN+U can choose the wrong magnetic order, or give one to a crystal that really has none."], "structure": {"cell": {"a": 4.716, "c": 9.378}, "sites": [["Fe", "2a", 0, 0, 0], ["In", "2a", 0, 0, 0.3302], ["Te", "2a", 0, 0, 0.6645], ["O", "4c", 0.182, 0.182, 0.8249], ["O", "4c", 0.1966, 0.1966, 0.5135], ["O", "4c", 0.2101, 0.2101, 0.1571]], "relaxed_in": "r²SCAN+U (U = 2.5 eV on Fe)", "starting_structure": "a calculated one from the Alexandria database"}, "values": {"infrared_active_lines": 22, "strongest_line_cm-1": 439, "its_intensity_km_per_mol": 2004, "total_intensity_km_per_mol": 7813, "highest_polar_longitudinal_frequency_cm-1": 765, "lines": [{"frequency_cm-1": 97, "symmetry": "E (⊥ c)", "relative_intensity": 0, "raman_active": true, "kinetic_energy": "In 70%, Te 21%"}, {"frequency_cm-1": 109, "symmetry": "B1", "relative_intensity": null, "raman_active": true, "kinetic_energy": "O 100%"}, {"frequency_cm-1": 122, "symmetry": "E (⊥ c)", "relative_intensity": 0, "raman_active": true, "kinetic_energy": "Fe 42%, Te 34%"}, {"frequency_cm-1": 150, "symmetry": "B2", "relative_intensity": null, "raman_active": true, "kinetic_energy": "In 54%, Te 23%, Fe 15%"}, {"frequency_cm-1": 162, "symmetry": "A2", "relative_intensity": null, "raman_active": false, "kinetic_energy": "O 100%"}, {"frequency_cm-1": 178, "symmetry": "E (⊥ c)", "relative_intensity": 11, "raman_active": true, "kinetic_energy": "In 53%, O 26%"}, {"frequency_cm-1": 225, "symmetry": "E (⊥ c)", "relative_intensity": 30, "raman_active": true, "kinetic_energy": "Fe 68%, O 23%"}, {"frequency_cm-1": 234, "symmetry": "B2", "relative_intensity": null, "raman_active": true, "kinetic_energy": "Te 53%, In 28%, O 19%"}, {"frequency_cm-1": 248, "symmetry": "E (⊥ c)", "relative_intensity": 23, "raman_active": true, "kinetic_energy": "O 53%, Fe 35%"}, {"frequency_cm-1": 251, "symmetry": "A2", "relative_intensity": null, "raman_active": false, "kinetic_energy": "O 100%"}, {"frequency_cm-1": 255, "symmetry": "A1 (∥ c)", "relative_intensity": 0, "raman_active": true, "kinetic_energy": "In 67%, Te 16%"}, {"frequency_cm-1": 271, "symmetry": "E (⊥ c)", "relative_intensity": 2, "raman_active": true, "kinetic_energy": "O 89%"}, {"frequency_cm-1": 283, "symmetry": "B2", "relative_intensity": null, "raman_active": true, "kinetic_energy": "Fe 71%, O 15%"}, {"frequency_cm-1": 296, "symmetry": "E (⊥ c)", "relative_intensity": 16, "raman_active": true, "kinetic_energy": "O 51%, Te 34%"}, {"frequency_cm-1": 299, "symmetry": "B1", "relative_intensity": null, "raman_active": true, "kinetic_energy": "O 100%"}, {"frequency_cm-1": 304, "symmetry": "A1 (∥ c)", "relative_intensity": 22, "raman_active": true, "kinetic_energy": "Fe 72%, Te 20%", "motion": "stretches Fe–O"}, {"frequency_cm-1": 333, "symmetry": "E (⊥ c)", "relative_intensity": 24, "raman_active": true, "kinetic_energy": "Te 41%, O 38%"}, {"frequency_cm-1": 387, "symmetry": "B1", "relative_intensity": null, "raman_active": true, "kinetic_energy": "O 100%"}, {"frequency_cm-1": 400, "symmetry": "A2", "relative_intensity": null, "raman_active": false, "kinetic_energy": "O 100%"}, {"frequency_cm-1": 410, "symmetry": "E (⊥ c)", "relative_intensity": 0, "raman_active": true, "kinetic_energy": "O 97%", "motion": "stretches Fe–O"}, {"frequency_cm-1": 439, "symmetry": "A1 (∥ c)", "relative_intensity": 100, "raman_active": true, "kinetic_energy": "O 70%, Te 28%"}, {"frequency_cm-1": 460, "symmetry": "E (⊥ c)", "relative_intensity": 2, "raman_active": true, "kinetic_energy": "O 97%", "motion": "stretches Fe–O"}, {"frequency_cm-1": 480, "symmetry": "E (⊥ c)", "relative_intensity": 23, "raman_active": true, "kinetic_energy": "O 97%", "motion": "stretches Fe–O"}, {"frequency_cm-1": 507, "symmetry": "B2", "relative_intensity": null, "raman_active": true, "kinetic_energy": "O 93%", "motion": "stretches Fe–O"}, {"frequency_cm-1": 531, "symmetry": "A1 (∥ c)", "relative_intensity": 7, "raman_active": true, "kinetic_energy": "O 98%"}, {"frequency_cm-1": 556, "symmetry": "A1 (∥ c)", "relative_intensity": 0, "raman_active": true, "kinetic_energy": "O 99%", "motion": "stretches Fe–O"}, {"frequency_cm-1": 573, "symmetry": "B2", "relative_intensity": null, "raman_active": true, "kinetic_energy": "O 93%", "motion": "stretches Fe–O"}, {"frequency_cm-1": 588, "symmetry": "E (⊥ c)", "relative_intensity": 30, "raman_active": true, "kinetic_energy": "O 96%", "motion": "stretches Te–O"}, {"frequency_cm-1": 613, "symmetry": "A1 (∥ c)", "relative_intensity": 1, "raman_active": true, "kinetic_energy": "O 99%", "motion": "stretches Te–O"}, {"frequency_cm-1": 615, "symmetry": "E (⊥ c)", "relative_intensity": 17, "raman_active": true, "kinetic_energy": "O 94%", "motion": "stretches Te–O"}, {"frequency_cm-1": 618, "symmetry": "B2", "relative_intensity": null, "raman_active": true, "kinetic_energy": "O 90%", "motion": "stretches Fe–O"}, {"frequency_cm-1": 625, "symmetry": "B2", "relative_intensity": null, "raman_active": true, "kinetic_energy": "O 94%", "motion": "stretches Te–O"}, {"frequency_cm-1": 628, "symmetry": "E (⊥ c)", "relative_intensity": 74, "raman_active": true, "kinetic_energy": "O 93%", "motion": "stretches Te–O"}, {"frequency_cm-1": 718, "symmetry": "A1 (∥ c)", "relative_intensity": 4, "raman_active": true, "kinetic_energy": "O 98%", "motion": "stretches Te–O and Fe–O"}, {"frequency_cm-1": 730, "symmetry": "B2", "relative_intensity": null, "raman_active": true, "kinetic_energy": "O 91%", "motion": "stretches Te–O"}, {"frequency_cm-1": 757, "symmetry": "A1 (∥ c)", "relative_intensity": 0, "raman_active": true, "kinetic_energy": "O 99%", "motion": "stretches Te–O"}, {"frequency_cm-1": 772, "symmetry": "B2", "relative_intensity": null, "raman_active": true, "kinetic_energy": "O 99%", "motion": "stretches Te–O"}]}, "ground_state": {"method": "r²SCAN+U", "program": "dft", "energy_above_hull_meV_per_atom": 25, "magnetic_order": "antiferromagnetic"}, "notes_on_the_results": {"notes": ["The Born charges, as means over directions and each element's atoms, are 4.02 for Fe, 3.55 for In, 5.58 for Te and −2.19 for O. A line's dipole needn't follow from the mean Born charges, since their principal values run from −3.39 to −1.27 for O."]}, "run_times": {"this_property": ["r²SCAN+U finite-difference Γ-point phonons with their ground state (36 atoms, 32 k-points, spin-polarised): 8.8 min on 16 vCPUs (AMD EPYC).", "r²SCAN+U single point with Berry-phase polarisation, 55 runs (36 atoms, 54 k-points, spin-polarised): 22 s to 2.1 min each on 16 vCPUs, summing to 69 min.", "HSE06 single point (36 atoms, 12 k-points, spin-polarised): 96 s on 16 vCPUs (Intel Xeon).", "HSE06 DFPT permittivity and Born charges with their ground state (36 atoms, 12 k-points, further k-points of its own for the field's response, spin-polarised): 12 min on 32 vCPUs (Intel Xeon).", "Together these used 27 vCPU-hours."]}}